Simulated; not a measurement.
{"formula": "Sc2O3", "space_group": "Ia-3", "property": "the elastic constants, and the bulk, shear and Young's moduli", "method": {"name": "small strains, starting from the crystal as relaxed in SCAN", "program": "VASP 6.6.1", "run_in": "SCAN", "as_run": ["VASP strained the relaxed crystal, in SCAN."], "in_general": "The cell is strained slightly along each independent direction, its atoms are relaxed, and the elastic constants are read from the stresses, in the ground state's own method and magnetic order. The moduli are Hill's means for a dense polycrystal at 0 K. They say how a perfect crystal gives at first, and nothing of when it yields or breaks. Our DFT code, VASP or ABINIT gives the forces and stresses, and our own scripts fit the constants to them. Outside our DFT code they also relax the atoms, and they correct VASP's stress for its cutoff."}, "notes": ["VASP strained the relaxed crystal, in SCAN."], "values": {"bulk_modulus_in_GPa": 185, "shear_modulus_in_GPa": 87, "Young's_modulus_in_GPa": 226}, "structure": {"cell": {"a": 9.817}, "sites": [["Sc", "8a", 0, 0, 0], ["Sc", "24d", 0.2858, 0, 0.25], ["O", "48e", 0.0958, 0.1417, 0.6309]], "relaxed_in": "SCAN", "starting_structure": "a measured one from the Crystallography Open Database"}, "notes_on_the_results": {"notes": ["Elastic constants in GPa (atoms relaxed under strains of about 1%): C₁₁ = 291, C₁₂ = 131, C₄₄ = 92.0.", "A polycrystal, by Hill's mean: bulk modulus 185 GPa, shear modulus 87.0 GPa, Young's modulus 226 GPa, Poisson's ratio 0.30."]}, "run_times": {"this_calculation": ["The learned potential PET-OMat, finite-difference Hessian to precondition DFT's relaxation, 3 runs (40 atoms): 10 to 16 s each on 4 vCPUs, summing to 41 s.", "VASP, SCAN relaxation in a fixed cell for the elastic constants, 2 runs (40 atoms, 4×4×4 k-mesh): 34 min (8 steps) and 51 min (7 steps) on 32 vCPUs (AMD EPYC).", "VASP, SCAN relaxation in a fixed cell for the elastic constants (40 atoms, 4×4×4 k-mesh, 3 steps): 9.8 min on 16 vCPUs (Intel Xeon).", "Together these used 48 vCPU-hours."]}}